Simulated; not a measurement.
{"formula": "CaZn2(OH)6·2H2O", "space_group": "P2_1/c", "property": "spin–orbit splittings at the band edges", "method": {"name": "r²SCAN with spin–orbit coupling", "program": "dft", "known_error": "In our tests on 11 semiconductors with no atom heavier than tellurium, r²SCAN's split-off energies were typically 5% under the measured ones (in Carrier and Wei, arXiv:cond-mat/0403409), while its gaps are usually too narrow, and its spin splittings have had only one test against measurement (Sakano et al., arXiv:1205.3005)."}, "notes": ["The bands, and so the gap, were made self-consistent with spin–orbit coupling, with no atom moved.", "The crystal has an inversion, which with time reversal keeps every level twofold, so no band's spins are split.", "The remaining notes are on the crystal's structure and ground state.", "The gap in r²SCAN is typically 20 to 30% too narrow, by our tests."], "caution": "The crystal's structure or ground state is in some doubt; see the notes after the results.", "values": {"r²SCAN_gap_without_the_coupling_eV": 4.09, "r²SCAN_gap_with_the_coupling_eV": 4.09, "valence_top_at": "Γ", "conduction_bottom_at": "Γ", "valence_spin_splitting_meV": 0, "valence_spin_splitting_coefficient_α_eV_Å": 0, "conduction_spin_splitting_meV": 0, "conduction_spin_splitting_coefficient_α_eV_Å": 0}, "structure": {"cell": {"a": 6.357, "b": 10.862, "c": 5.749, "beta": 103.16}, "sites": [["Ca", "2a", 0, 0, 0], ["Zn", "4e", 0.4646, 0.1673, 0.8384], ["O", "4e", 0.0356, 0.6568, 0.2262], ["O", "4e", 0.1589, 0.1288, 0.7637], ["O", "4e", 0.3446, 0.542, 0.7463], ["O", "4e", 0.4649, 0.6786, 0.3066], ["H", "4e", 0.0331, 0.2398, 0.2732], ["H", "4e", 0.101, 0.1218, 0.5921], ["H", "4e", 0.1927, 0.6697, 0.2417], ["H", "4e", 0.3344, 0.5547, 0.9093], ["H", "4e", 0.4646, 0.1034, 0.2353]], "relaxed_in": "r²SCAN", "starting_structure": "a calculated one from the Materials Project"}, "ground_state": {"method": "r²SCAN", "program": "dft", "energy_above_hull_meV_per_atom": 0, "magnetic_order": "none"}, "notes_on_the_results": {"notes": ["Without the coupling, neither edge is a threefold level that lies clear of the other bands, so no split-off energy is given.", "The remaining notes are on the crystal's structure and ground state.", "Learned potentials relaxed some other structures of this formula and put them higher, and DFT didn't calculate them, so one may still be lower."]}, "run_times": {"this_property": ["r²SCAN+SOC single point with band energies (42 atoms, 36 k-points, with a search for the band edges over many further k-points): 28 s on 16 vCPUs (AMD EPYC)."]}}